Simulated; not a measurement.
{"formula": "Ba3Al2PuO8", "space_group": "P-3m1", "property": "relaxed structure and formation energy", "method": {"name": "r²SCAN+U (U = 1 eV on Pu)", "program": "dft", "known_error": "On 18 oxides and halides of Np and Pu in our tests, each left out of the fit of its elements' energies, it missed measured formation enthalpies by 0.04 eV per atom on average, but, partly against estimated enthalpies, it put some halides 0.05 to 0.27 too low."}, "notes": ["A learned potential took the relaxation's first steps, and DFT finished it. No distortion of lower symmetry was looked for, except any that an order of spins or orbitals brings, so the crystal may be unstable against one.", "The values with spin–orbit coupling rest on a further run, with no atom moved and the spins started along c. All the others leave it out.", "The hull is built from a list of measured and predicted phases of these elements, in the same method. Most of those were relaxed by a learned potential and then loosely by DFT, which in a few left the potential's cell as it was.", "The energies of the metals with a U, and of O₂, F₂ and Cl₂, each have a shift that is fitted to measured formation enthalpies.", "The density takes Pu's mass number as 244.", "A label such as Ba1 counts that element's sites, in the structure's order.", "The formation energy is relative to bcc Ba, fcc Al, Pu's fitted energy and O₂'s fitted energy.", "Our list of phases has no other structure of this formula, so none was compared.", "The moments on plutonium are the spins alone, without the orbital moment, which opposes the spin and is usually as large or larger. The real moments on plutonium, and their order, may be quite different, or they may vanish.", "Plutonium has no stable isotope, so this crystal is radioactive.", "The formation energy isn't corrected for spin–orbit coupling.", "In our tests on NpO₂ and PuO₂, the gap in r²SCAN+U was 0.9 to 1.4 eV too narrow (against the measured gaps in McCleskey et al., J. Appl. Phys. 113, 013515, 2013).", "r²SCAN+U can choose the wrong magnetic order, or give one to a crystal that really has none."], "caution": "Some of these results are doubtful; see the notes after them.", "values": {"formation_energy_eV_per_atom": -3.276, "energy_above_hull_meV_per_atom": 58, "band_gap_eV": 1.82, "gap_is_direct": false, "least_direct_gap_eV": 1.9, "density_g_per_cm3": 6.19, "volume_Å3_per_atom": 16.06, "magnetic_order": "ferromagnetic", "kind_of_order_is_decided_in_this_method": false, "net_moment_μB_per_formula_unit": 4.0, "band_gap_with_spin_orbit_eV": 1.96, "dimensions_of_bonding": 3, "is_polar": false, "nearest_neighbours_Å": {"Al–O": 1.71, "Pu–O": 2.23, "Ba–O": 2.37}, "neighbours": {"Ba1": "12 O (6 at 2.97 and 6 at 3.39 Å)", "Ba2": "10 O (1 at 2.37, 6 at 2.94 and 3 at 3.18 Å)", "Al": "4 O (1 at 1.71 and 3 at 1.79 Å) [AlO₄ tetrahedron, angles 105 to 114°]", "Pu": "6 O at 2.23 Å [PuO₆ octahedron, angles 86 to 94°]", "O1": "1 Al at 1.71 Å and 4 Ba (1 at 2.37 and 3 at 3.39 Å)", "O2": "1 Al at 1.79 Å, 1 Pu at 2.23 Å and 4 Ba (2 at 2.94, 1 at 2.97 and 1 at 3.18 Å)"}, "shortest_distances_of_other_pairs_Å": {"Ba–Al": 3.45, "Ba–Pu": 3.65, "Al–Pu": 3.99}, "lowest_mixture_of_other_formulas": [{"formula": "Ba3Al4O9", "space_group": "P-1", "share_of_atoms": 0.457, "formation_energy_eV_per_atom": -3.356, "structure_is_by_analogy": true}, {"formula": "BaPuO3", "space_group": "Pnma", "share_of_atoms": 0.357, "formation_energy_eV_per_atom": -3.381, "structure_is_from": "the Materials Project"}, {"formula": "Ba4Al2O7", "space_group": "Cmce", "share_of_atoms": 0.186, "formation_energy_eV_per_atom": -3.185, "structure_is_from": "the Materials Project"}], "energy_above_that_mixture_meV_per_atom": 58}, "structure": {"cell": {"a": 5.874, "c": 7.526}, "sites": [["Ba", "1a", 0, 0, 0], ["Ba", "2d", "1/3", "2/3", 0.3194], ["Al", "2d", "1/3", "2/3", 0.7784], ["Pu", "1b", 0, 0, 0.5], ["O", "2d", "1/3", "2/3", 0.0051], ["O", "6i", 0.1727, 0.8273, 0.6818]], "relaxed_in": "r²SCAN+U (U = 1 eV on Pu)", "before_relaxation": {"source": "a calculated one from the Alexandria database", "space_group": "P-3m1", "cell": {"a": 5.932, "c": 7.585}, "sites": [["Ba", "1a", 0, 0, 0], ["Ba", "2d", "1/3", "2/3", 0.3204], ["Al", "2d", "1/3", "2/3", 0.7745], ["Pu", "1b", 0, 0, 0.5], ["O", "2d", "1/3", "2/3", 0.0011], ["O", "6i", 0.1725, 0.8275, 0.678]]}}, "notes_on_the_results": {"notes": ["Another state ties with parallel spins, which are shown by convention.", "The lowest orders that were compared lie within 1 meV per magnetic atom of each other, so in this method the crystal would order only below about 10 K, if at all, unless other pairs of spins couple more strongly.", "Through its 12 O, Ba1 shares faces with 6 Ba and 2 Pu, edges with 6 Ba and 6 Al, and corners with 6 Ba. Through its 10 O, Ba2 shares faces with 6 Ba, 1 Al and 3 Pu, edges with 3 Al, and corners with 9 Ba and 1 Al. Through its 4 O, Al shares a face with 1 Ba, edges with 6 Ba, and corners with 1 Ba and 3 Pu. Through its 6 O, Pu shares faces with 8 Ba, and corners with 6 Al.", "The magnetic order is undecided, since the lowest states are too close to rank with confidence.", "The gap depends on the order: in r²SCAN+U and on the same k-points, another state, with opposed spins and no net moment, has a gap that is 0.09 eV wider.", "Occupations of the f shells' natural orbitals, out of 1 for each spin, with U = 1 eV on Pu: Pu, majority 0.99 × 4, 0.15 × 2, 0.12 and minority 0.12 × 2, 0.11, 0.05 × 2, 0.04, 0.00. These 5f orbitals are found without spin–orbit coupling, which would mix them, so the real states are combinations of them.", "The electrons with a U may settle in several states, and this is the lowest that a search found in this cell.", "The band gap is indirect, from K to A. Both edges of the gap belong to the majority spin. The least direct gap within one spin lies at K."]}, "run_times": {"relaxation_and_ground_state": ["The learned potential PET-OMat, first guess at the structure, which DFT may not use (14 atoms): 7 s on 4 vCPUs (AMD EPYC).", "r²SCAN+U single point, 7 runs (spin-polarised): from 7 s (14 atoms, 36 k-points, light settings) to 22 s (14 atoms, 48 k-points) on 4 vCPUs (AMD EPYC), summing to 83 s.", "r²SCAN+U single point, 4 runs (spin-polarised): from 17 s (14 atoms, 240 k-points) to 43 s (28 atoms, 144 k-points) on 16 vCPUs, summing to 2.0 min.", "r²SCAN+U search for the lowest filling of the orbitals, 2 runs (14 atoms, 18 k-points, spin-polarised, light settings): 6 to 27 s each on 4 vCPUs (AMD EPYC).", "r²SCAN+U relaxation (14 atoms, 48 k-points, spin-polarised, 7 steps): 30 s on 16 vCPUs (AMD EPYC).", "r²SCAN+U single point with band energies, 2 runs (14 atoms, 288 k-points, spin-polarised): 11 s (bands at 7 k-points) and 17 s (bands at 39 k-points) on 16 vCPUs (AMD EPYC).", "r²SCAN+U single point with band energies (14 atoms, 36 k-points, bands at 10 k-points, spin-polarised): 12 s on 4 vCPUs (AMD EPYC).", "r²SCAN+U+SOC single point with band energies, 2 runs (14 atoms, 36 k-points): 19 s (bands at 10 k-points) and 83 s (with a search for the band edges over many further k-points) on 16 vCPUs (AMD EPYC).", "Together these used 84 vCPU-minutes."]}}